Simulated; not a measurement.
{"formula": "LiInMo3O8", "space_group": "P3m1", "property": "refractive index and optical absorption", "method": {"name": "r²SCAN+U by independent particles, moved to HSE06's gap, without excitons, local fields, phonons or spin–orbit coupling", "program": "our DFT code", "known_error": "In our tests on 54 crystals with direct gaps over 1.2 eV, it missed the refractive index measured below the gap by 3% on average, while Abbe numbers were about a quarter too high, and absorption near the edge was often only half the measured."}, "notes": ["The onsets share the error of HSE06's gap. In our tests on 25 oxides of early transition metals to which it gave 2 to 4 eV, HSE06 missed the measured gap, mostly an edge of absorption, by 0.4 eV on average, and was usually too wide.", "The remaining notes are on the crystal's structure and ground state.", "In r²SCAN+U, our DFT code puts Mo₂O₃, of which our lists have no measured sample, 0.2 eV per Mo below a mixture of Mo and MoO₂, with the metal at its fitted energy. VASP, whose U acts on other orbitals, puts it 0.1 eV above. So the energy of a reaction in which trivalent Mo changes its valence is unsure by a few tenths of an eV per Mo, which can bear on the energy above the hull.", "A U works against bonds between atoms of Mo or W, and favours moments in their place. There are such bonds in this crystal, whose energy above the hull may therefore be much too high, unless the competing phases have them too.", "In our tests on oxides, the gap in r²SCAN with a U missed measured ones by 0.5 eV on average, and was about as often too wide as too narrow."], "values": {"refractive_index_at_long_wavelengths": 2.62, "electronic_permittivity": 6.86, "refractive_index_at_589_nm": 2.83, "refractive_index_at_589_nm_by_polarisation": {"across c": 3.05, "along c": 2.33}, "birefringence_at_long_wavelengths": 0.546, "birefringence_at_589_nm": 0.726, "abbe_number": null, "onset_of_direct_absorption_at_1_per_μm_eV": 2.68, "onset_above_band_gap_eV": 0.0, "onset_of_direct_absorption_at_10_per_μm_eV": 2.94, "direct_absorption_at_589_nm_per_μm": 0, "efficiency_of_an_ideal_solar_cell_0.5_μm_thick_by_direct_absorption_percent": 9.0}, "structure": {"cell": {"a": 5.746, "c": 5.012}, "sites": [["Li", "1a", 0, 0, 0], ["In", "1b", "1/3", "2/3", 0.0326], ["Mo", "3d", 0.8131, 0.1869, 0.5546], ["O", "1a", 0, 0, 0.3607], ["O", "1c", "2/3", "1/3", 0.8363], ["O", "3d", 0.1585, 0.8415, 0.7795], ["O", "3d", 0.5004, 0.4996, 0.3175]], "relaxed_in": "r²SCAN+U (U = 2.7 eV on Mo)", "starting_structure": "a calculated one from the Materials Project"}, "ground_state": {"method": "r²SCAN+U", "program": "our DFT code", "energy_above_hull_meV_per_atom": 72, "magnetic_order": "none"}, "notes_on_the_results": {"notes": ["Every transition is moved up by 0.45 eV, which makes the least direct gap 2.68 eV, as in HSE06. That is also its band gap.", "The transition across r²SCAN+U's least direct gap, at M, is weak: its Kane energy 2|p|²/m is 0.12 eV, as a mean over polarisations (0.19 across c and 0.00 along c). The first transition at that point whose mean Kane energy is 1 eV or more lies 1.39 eV higher.", "Some polarisation reaches 1 per μm at 2.68 eV, and at 2.80 eV all of them do, a spread of 0.12 eV. By axis, it is first reached at 2.68 eV across c and 2.80 eV along c.", "Up to 10 eV, the mean ε₂, smoothed by 0.1 eV, has peaks of 2.0 at 3.0 eV, 17 at 4.1 eV, 8.9 at 4.7 eV and 7.0 at 9.4 eV.", "The mean index rises by 0.2435 from 656 to 486 nm, for an Abbe number of 7.5, which doesn't count, since the crystal absorbs at or near those wavelengths.", "Sunlight (AM1.5G) offers 4.2 mA/cm² above the band gap of 2.68 eV, of which a film 500 nm thick on a mirror, with no reflection at its front, absorbs 4.1. With only the radiative loss of a perfect absorber with that gap, a film's efficiency would be 9.0%."]}, "run_times": {"this_property": ["Our DFT code, HSE06 single point with band energies (13 atoms, 80 k-points, bands at 6 k-points): 29 s on 16 vCPUs (AMD EPYC).", "Our DFT code, r²SCAN+U single point with independent-particle optics (13 atoms, 384 k-points, 103 bands, k·p interpolation between the k-points): 80 s on 4 vCPUs (AMD EPYC).", "Our DFT code, r²SCAN+U single point with independent-particle optics (13 atoms, 384 k-points, 1 k-point for the optics, 33 empty bands): 40 s on 4 vCPUs (AMD EPYC).", "Together these used 16 vCPU-minutes."]}}